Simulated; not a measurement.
{"formula": "Ta3VCr7Al", "space_group": "P3m1", "property": "electric field gradients and quadrupole couplings", "method": {"name": "r²SCAN", "program": "dft", "known_error": "In our tests on 74 crystals, 83 quadrupole couplings of various elements lay typically 10% from the measured ones, and within 25% four times in five, though small ones can be far off."}, "notes": ["The gradients are for atoms at rest. Vzz is the tensor's principal value of largest size. A coupling is the size of eQVzz/h, for the isotope's tabulated quadrupole moment Q (Stone, IAEA, INDC(NDS)-0833, 2021). A site's number counts its element's sites in the structure's order.", "Spin–orbit coupling is left out, which can move the gradients at and beside Ta. In our tests it moved some heavy elements' by next to nothing, and Bi's in Bi₂Se₃ by over half.", "The remaining notes are on the crystal's structure and ground state.", "r²SCAN puts the magnetic metals Cr, Fe and Co too low in energy beside many of their compounds, so one that has been made can seem unstable, most of all where that element is among its competing phases."], "caution": "Some of these results are doubtful; see the notes after them.", "values": {"sites": {"Ta1": {"Vzz_1e21_V_per_m2": -1.88, "asymmetry": 0.0, "isotope": "181Ta", "quadrupole_coupling_size_MHz": 144, "highest_NQR_line_MHz": 30.9}, "Ta2": {"Vzz_1e21_V_per_m2": 3.05, "asymmetry": 0.0, "isotope": "181Ta", "quadrupole_coupling_size_MHz": 233, "highest_NQR_line_MHz": 50.0}, "Ta3": {"Vzz_1e21_V_per_m2": 10.3, "asymmetry": 0.0, "isotope": "181Ta", "quadrupole_coupling_size_MHz": 793, "highest_NQR_line_MHz": 170}, "V": {"Vzz_1e21_V_per_m2": -4.03, "asymmetry": 0.0, "isotope": "51V", "quadrupole_coupling_size_MHz": 5.06, "highest_NQR_line_MHz": 1.09}, "Cr1": {"Vzz_1e21_V_per_m2": -4.2, "asymmetry": 0.0, "isotope": "53Cr", "quadrupole_coupling_size_MHz": 15.2, "highest_NQR_line_MHz": 7.62}, "Cr2": {"Vzz_1e21_V_per_m2": 1.72, "asymmetry": 0.84, "isotope": "53Cr", "quadrupole_coupling_size_MHz": 6.23, "highest_NQR_line_MHz": 3.46}, "Cr3": {"Vzz_1e21_V_per_m2": 2.69, "asymmetry": 0.46, "isotope": "53Cr", "quadrupole_coupling_size_MHz": 9.74, "highest_NQR_line_MHz": 5.04}, "Al": {"Vzz_1e21_V_per_m2": 0.24, "asymmetry": 0.0, "Vzz_axis": "along c (towards a neighbouring Ta)", "isotope": "27Al", "quadrupole_coupling_size_MHz": 0.845, "highest_NQR_line_MHz": 0.253}}}, "structure": {"cell": {"a": 4.855, "c": 7.98}, "sites": [["Ta", "1a", 0, 0, 0], ["Ta", "1a", 0, 0, 0.3786], ["Ta", "1b", "1/3", "2/3", 0.501], ["V", "1c", "2/3", "1/3", 0.9381], ["Cr", "1c", "2/3", "1/3", 0.4398], ["Cr", "3d", 0.496, 0.504, 0.1901], ["Cr", "3d", 0.8364, 0.1636, 0.6883], ["Al", "1b", "1/3", "2/3", 0.8739]], "relaxed_in": "r²SCAN", "starting_structure": "a calculated one, made by putting other elements into a structure from the Materials Project or the Crystallography Open Database and relaxing it with the learned potential PET-OMat"}, "ground_state": {"method": "r²SCAN", "program": "dft", "energy_above_hull_meV_per_atom": 155, "magnetic_order": "none"}, "notes_on_the_results": {"notes": ["By Löwdin's projections, Al's p orbital along the axis of Vzz holds 0.85 electrons, and the two across it 0.86 each on average. These counts move charge from anions to cations, so they compare only between sites with like neighbours, and to about 0.03 electron. In our tests an imbalance of under 0.2 electron followed the gradient poorly.", "At Ta1, Ta2, Ta3, V, Cr1, Cr2 and Cr3, a coarser mesh of k-points may change the gradient by up to a quarter, or by 0.04 × 10²¹ V/m² where it is small.", "Where the asymmetry is near 1, Vzz's sign and axis say little."]}, "run_times": {"this_property": ["r²SCAN single point with electric field gradients (12 atoms, 1,352 k-points): 22 s on 16 vCPUs (AMD EPYC).", "r²SCAN single point with electric field gradients (12 atoms, 700 k-points): 41 s on 4 vCPUs (AMD EPYC).", "r²SCAN single point (12 atoms, 700 k-points): 64 s on 4 vCPUs (Intel Xeon).", "Together these used 13 vCPU-minutes."]}}